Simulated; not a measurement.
{"formula": "Cu2V6O15", "space_group": "P-1", "property": "surface energy and work function", "of": {"face": "(2 -1 0)", "termination": "Cu, with V6O15 at 0.26 Å beneath it as cut"}, "method": {"name": "r²SCAN on a slab", "program": "dft"}, "notes": ["The cut breaks 8.2 V–O (1.88 to 1.90 Å) and 1.4 Cu–O (2.02 Å) bonds per nm², besides 1.4 Cu–O (2.64 Å) contacts, for the two new faces together.", "The slab is bare and stoichiometric. A learned potential (PET-OMat) chose its cut and starting positions, from which r²SCAN relaxed it.", "The remaining notes are on the crystal's structure and ground state.", "Without a U, r²SCAN can turn an insulating oxide or halide with moments into a metal.", "r²SCAN can give a metal moments that are too large, or that the real one lacks, and can choose the wrong order."], "caution": "Some of these results are doubtful; see the notes after them.", "structure": {"cell": {"a": 3.625, "b": 7.807, "c": 10.036, "alpha": 105.36, "beta": 90.42, "gamma": 103.27}, "sites": [["Cu", "2i", 0.4538, 0.0646, 0.3506], ["V", "2i", 0.1159, 0.2259, 0.1173], ["V", "2i", 0.2865, 0.5767, 0.4083], ["V", "2i", 0.3337, 0.664, 0.0935], ["O", "1a", 0, 0, 0], ["O", "2i", 0.1108, 0.1933, 0.2734], ["O", "2i", 0.188, 0.3764, 0.9564], ["O", "2i", 0.244, 0.4859, 0.5742], ["O", "2i", 0.2614, 0.5232, 0.2235], ["O", "2i", 0.3652, 0.735, 0.9165], ["O", "2i", 0.4014, 0.8006, 0.4665], ["O", "2i", 0.4352, 0.8644, 0.2043]], "relaxed_in": "r²SCAN", "starting_structure": "a calculated one from the Materials Project", "slab": {"atoms": 138, "thickness_A": 10.9, "surface_cell": {"a": 10.04, "b": 15.2, "gamma": 74.1}}}, "values": {"surface_energy_J_per_m2": null, "work_function_eV": null}, "ground_state": {"method": "r²SCAN", "program": "dft", "energy_above_hull_meV_per_atom": 0, "magnetic_order": "ferrimagnetic", "kind_of_order_is_decided_in_this_method": false}, "notes_on_the_results": {"notes": ["More than 3.5 Å below the face, neighbouring atoms move 0.5 Å against each other as the slab relaxes, so it may no longer be a piece of this crystal. So its figures are unreliable, and none is given as a value.", "In r²SCAN+U (U = 1 eV on V) the crystal is a metal. Here it's relaxed and cut without the U, which our slabs keep only for closed shells, or for magnets with a clear gap. The slab's d or f electrons may still have settled in other orbitals than the crystal's, which isn't checked directly.", "The remaining notes are on the crystal's structure and ground state.", "The magnetic order is undecided, since the lowest states are too close to rank with confidence.", "In its magnetic order, a distortion shifts atoms by up to 0.10 Å, which is averaged out in the structure that is given."], "on_the_method": {"known_error": "None applies, since it gives no value."}}, "run_times": {"this_property": ["The learned potential PET-OMat, first guess at the structure, which DFT may not use (46 atoms): 18 s on 4 vCPUs (AMD EPYC).", "The learned potential PET-OMat, screening and relaxations of candidate slabs, 5 runs: from 9 s (at most 96 atoms) to 18 min (at most 156 atoms, 5 faces) on 16 vCPUs (AMD EPYC), summing to 37 min.", "r²SCAN relaxation in a fixed cell, 5 runs (spin-polarised, cell with vacuum): from 8.6 min (138 atoms, 20 k-points, 7 steps) to 21 min (92 atoms, 30 k-points, 13 steps) on 16 vCPUs (AMD EPYC), summing to 67 min.", "r²SCAN single point, 8 runs (spin-polarised): from 4.8 min (46 atoms, 390 k-points) to 18 min (92 atoms, 60 k-points, cell with vacuum) on 16 vCPUs (AMD EPYC), summing to 71 min.", "r²SCAN single point with band energies (138 atoms, 24 k-points, bands at 14 k-points, spin-polarised, cell with vacuum): 12 min on 16 vCPUs (AMD EPYC).", "Together these used 50 vCPU-hours.", "These runs were for 5 cuts of its faces together."]}}